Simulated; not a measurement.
{"title": "Selective deposition: MoO₂Cl₂ [dichlorodioxomolybdenum] on a layer of the inhibitor EtOH [ethanol] on bare Pt(111)", "layer": {"each_molecule_binds_by": "EtOH → C₂H₅O* + ½ H₂", "molecules_in_the_full_cell": 7, "molecules_per_nm2": 4.2, "note": "The layer is taken as given here, whether or not it would form and last at a process's temperature."}, "notation": "A star marks what is bound to the surface, and an inhibitor's group is written as its formula in square brackets.", "series": [{"series": "Selective deposition: MoO₂Cl₂ [dichlorodioxomolybdenum] on a layer of EtOH [ethanol] on each surface", "what_changes": "the surface"}, {"series": "Selective deposition: each precursor on a layer of EtOH [ethanol] on bare Pt(111)", "what_changes": "the precursor"}, {"series": "Selective deposition: MoO₂Cl₂ [dichlorodioxomolybdenum] on a layer of each inhibitor on bare Pt(111)", "what_changes": "the inhibitor"}], "method": {"slab": "The slab was cut from the bulk crystal, with 4 atomic layers. The lowest 2 are held at the bulk's places. Its pattern was then repeated in a wider cell. Learned potentials proposed the layer's packing. For this record DFT relaxed all but the 50 held atoms of the slab's 156 (Pt₁₀₀C₁₄H₃₅O₇), in a periodic cell of 13.88 by 13.88 Å at 120° (1.67 nm²) that is 27.5 Å high. Those atoms and that height are the full layer's.", "dft": "Plane-wave PAW DFT, with a cutoff of 570 eV (around which the plane waves fade out), a 2×2 mesh of k-points shifted from Γ by 0.5 and 0.5 of a step, Gaussian smearing of 0.2 eV and a dipole correction. Each gas is one molecule in a box, at the same cutoff. Structures were converged on r²SCAN+rVV10's own forces, to 0.05 eV/Å, or at worst 0.1, unless a doubt says otherwise, by our optimiser, in which a learned potential only chooses the next point. Each energy is then a single point with a search for lower electronic states, magnetic ones included. The values in optB88-vdW and rev-vdW-DF2 are such single points on r²SCAN+rVV10's structures, and not those methods' own minima or saddles.", "search": "The structures were proposed by the potential PET-MAD (PET-MAD-S 1.6, learned from r²SCAN without spin), with D3(BJ) added. For binding, the whole precursor was dropped on the layer from up to 32 starts, and the lowest were briefly annealed with the layer. A reaction's own start counts as bound too, unless the potential's way in to it has a hump that would hinder it. A lower start behind such a hump is noted, or listed as a reaction if it binds by over 1.8 eV. Each search's energies count from the lowest, in DFT, of a few forms of the layer alone, among them any lower one that it had itself made. These reactions were searched, unless a note says otherwise: the sort that is fastest on the clean face and up to two others, at the roomiest places that the layer leaves, and the likeliest of a few sorts of attack on the inhibitor. For each, the precursor was lowered into the layer from up to 32 starts, held with its bonds half made, and annealed. The lowest structures were climbed to saddles, or scanned along those bonds. Where the top was low, the precursor was also drawn back out by stages, to look for a higher point on its way in. DFT then converged the best path's top and its products, but didn't follow the path between them. A saddle has a negative curvature in DFT along the reacting bonds, and may have soft unstable motions besides. Where none was reached, the top is a structure that springs held, without the springs' energy, which can lie above or below the true saddle. Where the way in has a top too, the values are for the one whose free energy at 500 K is estimated to be higher, and each rate takes whichever is higher by its own method and temperature. A second learned potential also annealed some of the best structures, and its structure is used where DFT found that clearly lower. A lower pose or path, or another reaction altogether, may exist.", "states": "All of these are r²SCAN+rVV10's, unless a key names another method. An atom's number is its place in the cell, and a bonded neighbour is any atom within about 1.3 times the sum of the covalent radii, which at a saddle can be a mere contact. Energies count from the surface before the step, with any arriving gas far away. The dipole is the whole cell's, and is positive where its positive end is on top. The room above a site is the mean distance to the inhibitors' nearest heavy atom from points 1.5, 3 and 4.5 Å above it, each counted up to 6 Å. Positions are those of the precursor and the atoms that hold it, with the vacuum along +z.", "rates": "Rates are by transition-state theory, from each named method's energies on r²SCAN+rVV10's structures, with a value for each temperature. The spread is the range of the methods' logarithms. rev-vdW-DF2 and optB88-vdW are close kin, so their agreement shows little. Gases are ideal, with their translation, rigid rotation, symmetry number and spin. Vibrations from the clean face are r²SCAN+rVV10's harmonic ones for the same sort of state without the inhibitor, so they leave out any entropy that crowding takes. Estimated vibrations come from a rule of ours, which turns a gas's rigid motions into soft vibrations and is fitted to calculated ones, so their prefactors are only typical ones. On 919 calculated states, most of them outside that fit, it misses the free energy's thermal part by 12% on average (about 13-fold in a rate at 280 °C), and by far more with bulky ligands, so it's shifted to match a like calculated state where there is one. Every site is taken to cover 0.2 nm², to match the calculated one, to ignore its neighbours and to trap each molecule that strikes it while it's empty. Desorption follows from that by detailed balance. “At once” marks a constant over kT/h, about 10¹³ s⁻¹, where this theory fails and no spread is given. A reaction's rate is how fast an unreacted site is converted for good, if that were its only reaction. A product can fall back until its by-product leaves, or until a further step uses it up, which is assumed to take a second. Only the time that a site spends unreacted is counted, so a rate can exceed that step's. The rate includes the wait for a molecule, so it can't exceed the collisions, and methods that all reach that limit may still differ on the barrier. Tunnelling, other conformers and a weakly bound molecule's free gliding are left out, so the spread isn't the whole error. These are single steps on an ideal face, and not rates of growth."}, "known_errors": ["This method's transition states missed our check against measurements: r²SCAN+rVV10 put 18 of 19, mostly of small molecules on silicon and metals, lower against the gas than experiments do, and was off by 0.38 eV on average (76% of their mean size, or 3.7 decades in a rate at 250 °C), and rev-vdW-DF2 by 0.30 eV (59%). A second check judged r²SCAN+rVV10's mean errors by pass marks that we fixed beforehand. Its measurements are mostly of small molecules, and its desorptions mostly of weakly bound ones, near 200 K. The 55 free-energy barriers to desorption from metals were 22% off, mostly too high, which passes, but is no better than guessing one value for all (rev-vdW-DF2 was 30% off, mostly too low, and misses). Without Au and Ag r²SCAN+rVV10's error is 32%, which would miss. The 31 on bare oxides and graphite were 18% off, which passes (rev-vdW-DF2 was 29% off, and misses). The 20 prefactors of desorption were 1.5 decades off, mostly too high, which only just passes, but is no better than guessing one value for all. The 16 free-energy barriers to a first reaction on metals were 26% off, mostly too low, which misses (rev-vdW-DF2 was 26% off, mostly too low, and misses). The 14 free-energy barriers to a layer's decomposition on metals were 51% off, mostly too high, which misses, and is no better than guessing one value for all (rev-vdW-DF2 was 50% off, and misses). The worst was four times too high, in a perfect layer that left its fragments no free site, and 3 more layers gave no value. The 10 chances that a precursor reacts at a collision were 4.2 decades off, too high in 8, which misses, and is no better than guessing one value for all (rev-vdW-DF2 was 4.0 decades off, too high in 8, and misses). About half of those references are our estimates from the dose that saturates a face, whereas the calculation is for its best site. The 12 chances that H₂ or CH₄ reacts at a collision with a metal were 1.6 decades off, too high in 12, which passes (rev-vdW-DF2 was 1.0 decades off, too high in 10, and passes). The 43 full layers' densities were 27% off, which misses. On metals the outcome was right for 42 of 43 molecules that react on heating, and 18 of 27 that leave whole, which misses. Another 5 of its slowest cases hadn't ended. No rate was checked for a precursor of Mo, Ru or Hf, on a native oxide, or for any precursor on a layer.", "The layer is one packing in a small periodic cell, on an ideal slab, and a missing molecule repeats in every cell. A real layer has a range of gaps, and boundaries and dirt, and can spread aside to make room. A co-reactant can also change it, as by hydrolysing a silane's remaining ligands. So these numbers don't say whether a real film grows. No barrier in a layer has been checked against a measurement.", "Forty cases on layers were searched again, from another seed and with twice the effort. In r²SCAN+rVV10, 76 bound states moved by 0.06 eV on average (5% of the binding), and three were lower by 0.2 to 0.9 eV. 126 reactions' tops moved by 0.15 eV (13% of their mean distance from the gas's level): 12 were lower by 0.2 to 1.3 eV, and 14 higher by 0.2 to 1.0. So the fastest rate at 250 °C moved over a hundredfold on 17 of 75 faces. Both searches share their potentials and their rules for sites, and can miss the same path.", "Outside the rates, energies are electronic ones, extrapolated to no smearing, with no zero-point, thermal or entropy terms and no spin–orbit coupling. They hold for this slab and coverage, and the slab's size wasn't varied for this case.", "These are calculated steps on ideal slabs, and no forecast of whether or where a film grows, even where the methods agree. A rule that we built on such steps called 22 of 50 published cases of selective deposition rightly (44%), where always saying “no selectivity” gets 25."], "on_the_full_layer": {"the_layer_alone": {"room_above_the_roomiest_site_Å": 2.8, "work_function_eV": 4.54, "dipole_e_Å": 1.17}, "binding": {"value": {"quantity": "adsorption energy of the whole precursor, which is negative where it binds", "eV": {"r²SCAN+rVV10": -0.74, "optB88-vdW": -0.54, "rev-vdW-DF2": -0.36}, "agreement": "The slab's 3 methods with dispersion agree on the sign, and span 0.38 eV, or 51% of r²SCAN+rVV10's value."}, "held_by": "bonding of its Mo to an inhibitor's O, bonding of its O to the face's Pt, hydrogen bonding of its Cl to an inhibitor's H and hydrogen bonding of its O to an inhibitor's H", "shortest_distances_Å": {"its Mo to an inhibitor's O": 2.19, "its O to the face's Pt": 2.05}, "height_of_its_Mo_above_the_undisturbed_layer's_highest_heavy_atom_Å": 0.7, "bader_charge_of_the_bound_molecule_e": -0.22, "notes_on_the_results": {"doubts": ["The search met a form of the layer that lies 0.23 eV below the one that it was given, and its energies count from that."]}}, "reactions": [{"sort": "scission of its Mo–Cl bond", "equation": "MoO₂Cl₂ → MoO₂Cl* + Cl*"}, {"sort": "an attack at the inhibitor's own O–H", "equation": "[C₂H₄O]H* + MoO₂Cl₂ → [C₂H₄O]MoO₂Cl* + HCl"}], "rates": {"celsius": [250, 400, 550], "gas_pressure_Pa": 10, "log10_collisions_with_a_site_per_second": [4.2, 4.2, 4.1], "the_whole_molecule": {"vibrations": "estimated", "entropy_of_adsorption_J_per_mol_K_at_400_C_and_1_bar": -181, "desorption": {"log10_prefactor_per_second_at_400_C": 17.4, "arrhenius_activation_energy_eV_at_400_C": {"r²SCAN+rVV10": 0.67}, "log10_rate_constant_per_second": {"r²SCAN+rVV10": [10.9, 12.4, "at once"], "rev-vdW-DF2": ["at once", "at once", "at once"], "optB88-vdW": [12.9, "at once", "at once"]}}, "log10_share_of_sites_taken_if_it_did_not_react": {"r²SCAN+rVV10": [-6.7, -8.2, -9.2], "rev-vdW-DF2": [-10.4, -11.1, -11.5], "optB88-vdW": [-8.7, -9.8, -10.4], "spread": [3.7, 2.9, 2.3]}}, "reactions": [{"equation": "MoO₂Cl₂ → MoO₂Cl* + Cl*"}, {"equation": "[C₂H₄O]H* + MoO₂Cl₂ → [C₂H₄O]MoO₂Cl* + HCl, where the inhibitor's group is in square brackets", "vibrations": "estimated", "over_its_transition_state_from_the_bound_molecule": {"log10_prefactor_per_second_at_400_C": 13.2, "arrhenius_activation_energy_eV_at_400_C": {"r²SCAN+rVV10": 0.52, "rev-vdW-DF2": 0.4, "optB88-vdW": 0.41}, "log10_rate_constant_per_second": {"r²SCAN+rVV10": [8.2, 9.3, 10.1], "rev-vdW-DF2": [9.4, 10.2, 10.8], "optB88-vdW": [9.3, 10.2, 10.7], "spread": [1.2, 0.9, 0.7]}}, "log10_reverse_rate_constant_per_second": {"r²SCAN+rVV10": [11.1, 11.6, 11.9], "rev-vdW-DF2": [10.9, 11.4, 11.8], "optB88-vdW": [10.6, 11.2, 11.6], "spread": [0.5, 0.4, 0.3]}, "desorption_of_its_by_product": "at once", "log10_chance_that_a_colliding_molecule_reacts_before_it_leaves": {"r²SCAN+rVV10": [-2.7, -3.0, -3.2], "rev-vdW-DF2": [-5.3, -5.1, -4.9], "optB88-vdW": [-3.6, -3.7, -3.8], "spread": [2.6, 2.1, 1.7]}, "log10_rate_per_site_per_second_if_it_were_the_only_reaction": {"r²SCAN+rVV10": [1.5, 1.1, 0.9], "rev-vdW-DF2": [-1.1, -0.9, -0.8], "optB88-vdW": [0.7, 0.4, 0.3], "spread": [2.6, 2.0, 1.7]}}]}}, "on_the_layer_with_one_molecule_missing": {"the_layer_alone": {"room_above_the_roomiest_site_Å": 3.5, "work_function_eV": 4.53, "dipole_e_Å": 1.19}, "binding": {"value": {"quantity": "adsorption energy of the whole precursor, which is negative where it binds", "eV": {"r²SCAN+rVV10": -1.12, "optB88-vdW": -0.97, "rev-vdW-DF2": -0.76}, "agreement": "The slab's 3 methods with dispersion agree on the sign, and span 0.36 eV, or 32% of r²SCAN+rVV10's value."}, "held_by": "bonding of its Mo to an inhibitor's O and bonding of its Cl to the face's Pt", "shortest_distances_Å": {"its Mo to an inhibitor's O": 2.17, "its Cl to the face's Pt": 2.56}, "height_of_its_Mo_above_the_undisturbed_layer's_highest_heavy_atom_Å": 1.1, "bader_charge_of_the_bound_molecule_e": -0.03}, "reactions": [{"sort": "scission of its Mo–Cl bond", "equation": "MoO₂Cl₂ → MoO₂Cl* + Cl*"}, {"sort": "an attack at the inhibitor's own O–H", "equation": "[C₂H₄O]H* + MoO₂Cl₂ → [C₂H₄O]MoO₂Cl* + HCl"}], "rates": {"celsius": [250, 400, 550], "gas_pressure_Pa": 10, "log10_collisions_with_a_site_per_second": [4.2, 4.2, 4.1], "the_whole_molecule": {"vibrations": "estimated", "entropy_of_adsorption_J_per_mol_K_at_400_C_and_1_bar": -181, "desorption": {"log10_prefactor_per_second_at_400_C": 17.4, "arrhenius_activation_energy_eV_at_400_C": {"r²SCAN+rVV10": 1.04, "rev-vdW-DF2": 0.69, "optB88-vdW": 0.9}, "log10_rate_constant_per_second": {"r²SCAN+rVV10": [7.3, 9.6, 11.0], "rev-vdW-DF2": [10.8, 12.3, 13.2], "optB88-vdW": [8.7, 10.6, 11.9], "spread": [3.5, 2.7, 2.2]}}, "log10_share_of_sites_taken_if_it_did_not_react": {"r²SCAN+rVV10": [-3.1, -5.4, -6.9], "rev-vdW-DF2": [-6.5, -8.1, -9.1], "optB88-vdW": [-4.5, -6.5, -7.7], "spread": [3.4, 2.7, 2.2]}}, "reactions": [{"equation": "MoO₂Cl₂ → MoO₂Cl* + Cl*"}, {"equation": "[C₂H₄O]H* + MoO₂Cl₂ → [C₂H₄O]MoO₂Cl* + HCl, where the inhibitor's group is in square brackets", "vibrations": "estimated", "over_its_transition_state_from_the_bound_molecule": {"log10_prefactor_per_second_at_400_C": 13.2, "arrhenius_activation_energy_eV_at_400_C": {"r²SCAN+rVV10": 1.15, "rev-vdW-DF2": 1.0, "optB88-vdW": 1.01}, "log10_rate_constant_per_second": {"r²SCAN+rVV10": [2.2, 4.6, 6.2], "rev-vdW-DF2": [3.6, 5.7, 7.1], "optB88-vdW": [3.5, 5.7, 7.0], "spread": [1.4, 1.1, 0.9]}}, "log10_reverse_rate_constant_per_second": {"r²SCAN+rVV10": [9.2, 10.1, 10.7], "rev-vdW-DF2": [9.1, 10.0, 10.6], "optB88-vdW": [8.9, 9.8, 10.5], "spread": [0.3, 0.3, 0.2]}, "log10_chance_that_a_colliding_molecule_reacts_before_it_leaves": {"r²SCAN+rVV10": [-5.2, -5.0, -4.8], "rev-vdW-DF2": [-7.2, -6.5, -6.1], "optB88-vdW": [-5.2, -5.0, -4.8], "spread": [2.0, 1.5, 1.3]}, "log10_rate_per_site_per_second_if_it_were_the_only_reaction": {"r²SCAN+rVV10": [-1.0, -0.8, -0.7], "rev-vdW-DF2": [-3.0, -2.4, -2.0], "optB88-vdW": [-1.0, -0.8, -0.7], "spread": [2.0, 1.6, 1.3]}}]}, "notes_on_the_results": {"doubts": ["The precursor reacts much more slowly here than on the full layer. That layer's easiest path was tried here too, less the missing molecule, and did worse than there. A real gap has full layer around it, so this doesn't show that it blocks better."]}}, "run_times": ["annealing of the layer with the learned potential PET-MAD and D3(BJ), 2 runs (148 to 156 atoms): 378 to 1,017 s each on 16 vCPUs (AMD EPYC, Intel Xeon).", "search for the precursor's poses on the layer with the learned potential PET-MAD and D3(BJ), 2 runs (153 to 161 atoms): 617 to 706 s each on 16 vCPUs (Intel Xeon).", "search for the precursor's reaction in the layer with the learned potential PET-MAD and D3(BJ), 4 runs (153 to 161 atoms): 2,159 to 3,999 s each on 16 vCPUs (AMD EPYC, Intel Xeon).", "r²SCAN+rVV10 relaxation of a molecule in the DFT code, with the learned potential PET-MAD choosing the steps, 2 runs (2 to 5 atoms): 22 to 24 s each on 8 vCPUs (AMD EPYC).", "r²SCAN+rVV10 single point of a molecule in the DFT code, with a search for lower electronic states, 2 runs (2 to 5 atoms): 28 to 30 s each on 8 vCPUs (AMD EPYC).", "r²SCAN+rVV10 relaxation, with the learned potential PET-MAD choosing the steps, 22 runs (148 to 161 atoms): 115 to 1,732 s each on 16 vCPUs (AMD EPYC, Intel Xeon).", "anneals by molecular dynamics, and relaxations with a learned potential, and not DFT, 8 runs (153 to 161 atoms): 67 to 262 s each on one shared H100.", "a run of the DFT code that needed more memory, 15 runs (159 to 161 atoms): 469 to 4,351 s each on 16 vCPUs (AMD EPYC, Intel Xeon).", "r²SCAN+rVV10 single point, with a search for lower electronic states, 6 runs (159 to 161 atoms): 1,159 to 3,877 s each on 32 vCPUs (AMD EPYC, Intel Xeon).", "r²SCAN+rVV10 single point, with a search for lower electronic states, 11 runs (148 to 161 atoms): 1,924 to 3,265 s each on 16 vCPUs (AMD EPYC, Intel Xeon).", "r²SCAN+rVV10 search for a saddle in the DFT code, with the learned potential PET-MAD choosing the steps, 8 runs (153 to 161 atoms): 393 to 13,232 s each on 16 vCPUs (AMD EPYC, Intel Xeon).", "r²SCAN+rVV10 held relaxation, with the learned potential PET-MAD choosing the steps, 2 runs (153 to 161 atoms): 293 to 563 s each on 16 vCPUs (AMD EPYC, Intel Xeon).", "rev-vdW-DF2 single point, with a search for lower electronic states, 13 runs (148 to 161 atoms): 1,085 to 4,162 s each on 16 vCPUs (AMD EPYC, Intel Xeon).", "optB88-vdW single point, with a search for lower electronic states, 12 runs (148 to 161 atoms): 943 to 4,077 s each on 16 vCPUs (AMD EPYC, Intel Xeon).", "rev-vdW-DF2 single point of a molecule in the DFT code, with a search for lower electronic states, 2 runs (2 to 5 atoms): 21 to 27 s each on 8 vCPUs (AMD EPYC, Intel Xeon).", "optB88-vdW single point of a molecule in the DFT code, with a search for lower electronic states, 2 runs (2 to 5 atoms): 24 to 28 s each on 8 vCPUs (AMD EPYC).", "rev-vdW-DF2 single point, with a search for lower electronic states, 4 runs (159 to 161 atoms): 736 to 793 s each on 32 vCPUs (AMD EPYC, Intel Xeon).", "optB88-vdW single point, with a search for lower electronic states, 5 runs (161 atoms): 499 to 2,301 s each on 32 vCPUs (AMD EPYC, Intel Xeon)."]}